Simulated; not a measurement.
{"formula": "InAl2CrS6", "space_group": "C2/c", "property": "band gap", "method": {"name": "HSE06, without phonons or spin–orbit coupling", "program": "dft", "known_error": "In our tests on 44 magnetic insulators of 3d metals, HSE06 missed the measured gap, mostly an edge of absorption, by 0.7 eV on average, and was usually too wide."}, "notes": ["The least direct gap is taken within one spin.", "HSE06's band edges were sought on its k-mesh, at points where the ground state's bands lie at or near their edges, and where its own levels pointed to a narrower gap. So a place that symmetry doesn't fix is usually taken from those bands, and is only rough.", "HSE06 can open a false gap in a magnetic chalcogenide, pnictide or intermetallic compound of V, Cr, Fe, Co or Ni that is really a metal, or make a real gap far too wide: in one of our tests three times the measured one.", "HSE06 with spin–orbit coupling isn't set up here for magnets.", "Spin–orbit coupling, which is left out, may change this gap.", "Coordinates of k are in the reciprocal axes of the conventional cell.", "The remaining notes are on the crystal's structure and ground state.", "r²SCAN can choose the wrong magnetic order, or give one to a crystal that really has none."], "caution": "The crystal's structure or ground state is in some doubt; see the notes after the results.", "structure": {"cell": {"a": 11.897, "b": 10.916, "c": 6.349, "beta": 101.59}, "sites": [["In", "4e", 0, 0.2294, 0.25], ["Al", "8f", 0.1922, 0.0933, 0.8007], ["Cr", "4e", 0, 0.5888, 0.25], ["S", "8f", 0.1096, 0.4198, 0.1169], ["S", "8f", 0.1253, 0.2649, 0.6251], ["S", "8f", 0.1334, 0.0753, 0.1112]], "relaxed_in": "r²SCAN", "starting_structure": "a calculated one from the Alexandria database"}, "values": {"band_gap_eV": 2.1, "gap_type": "indirect", "valence_top_at": "zone-boundary point k = (1, 0, 0)", "conduction_bottom_at": "near k = (0, 0, 0.33)", "least_direct_gap_eV": 2.22, "least_direct_gap_at": "near k = (0.08, 0, −0.3)", "band_gap_with_spin_orbit_eV": null}, "ground_state": {"method": "r²SCAN", "program": "dft", "energy_above_hull_meV_per_atom": 45, "band_gap_eV": 1.39, "magnetic_order": "ferromagnetic", "kind_of_order_is_decided_in_this_method": false}, "notes_on_the_results": {"notes": ["Both edges belong to the majority spin.", "The remaining notes are on the crystal's structure and ground state.", "The magnetic order is undecided, since the lowest states are too close to rank with confidence.", "The gap depends on the order: in r²SCAN and on the same k-points, another state, with opposed spins and no net moment, has a gap that is 0.07 eV wider."]}, "run_times": {"this_property": ["HSE06 single point with band energies (20 atoms, 24 k-points, bands at 6 k-points, spin-polarised): 55 s on 16 vCPUs (AMD EPYC)."]}}